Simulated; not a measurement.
{"formula": "C32H16Cl2N8Sn", "space_group": "P-1", "property": "Mössbauer parameters", "of": {"nucleus": "119Sn"}, "method": {"name": "r²SCAN+rVV10", "program": "dft", "known_error": "In our tests its isomer shifts missed 27 measured ones by 0.12 mm/s on average, and its splittings were typically a quarter off, and too large for tin(II)."}, "notes": ["The parameters are for atoms at rest. Velocities are for the γ ray of 23.87 keV. The splitting has the sign of eQVzz, for the excited level's tabulated quadrupole moment Q of −132 mb (Stone, IAEA, INDC(NDS)-0833, 2021).", "The isomer shift is against CaSnO₃ or SnO₂, from the density at the nucleus by a straight line that is fitted to the measured shifts of 27 sites. How well it ranks similar crystals hasn't been tested.", "Spin–orbit coupling is left out, which can move the gradients at and beside Sn. In our tests it moved some heavy elements' by next to nothing, and Bi's in Bi₂Se₃ by over half."], "caution": "The crystal's structure or ground state is in some doubt; see the notes after the results.", "values": {"sites": {"Sn": {"isomer_shift_mm_per_s": 0.25, "quadrupole_splitting_mm_per_s": -1.18, "Vzz_1e21_V_per_m2": 14.2, "asymmetry": 0.13, "Vzz_axis": "at 90° to its shortest bond (to N)"}}}, "structure": {"cell": {"a": 7.098, "b": 8.571, "c": 11.047, "alpha": 74.28, "beta": 79.37, "gamma": 84.19}, "sites": [["Sn", "1a", 0, 0, 0], ["C", "2i", 0.0001, 0.2161, 0.1772], ["C", "2i", 0.0312, 0.6739, 0.6232], ["C", "2i", 0.064, 0.7806, 0.6909], ["C", "2i", 0.1082, 0.7078, 0.4943], ["C", "2i", 0.1751, 0.9168, 0.6313], ["C", "2i", 0.1792, 0.003, 0.7273], ["C", "2i", 0.1844, 0.3156, 0.9726], ["C", "2i", 0.2183, 0.8428, 0.435], ["C", "2i", 0.2539, 0.9484, 0.5029], ["C", "2i", 0.2597, 0.2269, 0.7923], ["C", "2i", 0.3085, 0.4321, 0.8802], ["C", "2i", 0.3558, 0.376, 0.769], ["C", "2i", 0.3799, 0.5744, 0.886], ["C", "2i", 0.4535, 0.3976, 0.3316], ["C", "2i", 0.4763, 0.4594, 0.6631], ["C", "2i", 0.4992, 0.6589, 0.7786], ["N", "2i", 0.0752, 0.917, 0.8383], ["N", "2i", 0.1123, 0.3219, 0.091], ["N", "2i", 0.161, 0.198, 0.9143], ["N", "2i", 0.2653, 0.1402, 0.7083], ["H", "2i", 0.0527, 0.4309, 0.3291], ["H", "2i", 0.0838, 0.6287, 0.4375], ["H", "2i", 0.276, 0.8644, 0.3342], ["H", "2i", 0.3398, 0.0524, 0.4574], ["H", "2i", 0.3433, 0.6189, 0.9708], ["H", "2i", 0.3611, 0.3287, 0.4143], ["H", "2i", 0.4434, 0.2295, 0.2191], ["H", "2i", 0.4855, 0.5881, 0.4199], ["Cl", "2i", 0.2799, 0.8515, 0.0897]], "relaxed_in": "r²SCAN+rVV10", "starting_structure": "a measured one from the Crystallography Open Database"}, "ground_state": {"method": "r²SCAN+rVV10", "program": "dft", "energy_above_hull_meV_per_atom": 215, "magnetic_order": "none"}, "notes_on_the_results": {"notes": ["By Löwdin's projections, Sn's valence shell holds 0.88 s and 1.67 p electrons, of which the p orbital along the axis of Vzz holds 0.57 electrons, and the two across it 0.55 each on average. These counts move charge from anions to cations, so they compare only between sites with like neighbours, and to about 0.03 electron. In our tests an imbalance of under 0.2 electron followed the gradient poorly. In a few test crystals an s electron was worth about +3.6 mm/s of shift, and a p electron −0.4.", "The remaining notes are on the crystal's structure and ground state.", "Its volume ends 5% smaller than in the measured structure from which it began. The calculation leaves out thermal and zero-point expansion.", "In our tests on crystals of molecules, so narrow a gap in r²SCAN+rVV10 was typically 25 to 40% narrower than HSE06's, which may itself be too narrow."]}, "run_times": {"this_property": ["r²SCAN+rVV10 single point with electric field gradients (59 atoms, 72 k-points): 43 s on 16 vCPUs (Intel Xeon).", "r²SCAN+rVV10 single point (59 atoms, 72 k-points): 32 s on 16 vCPUs (AMD EPYC).", "Together these used 20 vCPU-minutes."]}}